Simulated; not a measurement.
{"material": "amorphous In₉₁Hf₉ oxide", "nominal_atomic_percent": {"Hf": 3.54, "In": 35.76, "O": 60.71}, "how_its_cells_were_made": "The learned potential PET-MAD-S 1.6 cooled 6 melts of about 100 atoms (starting temperature 3300 to 3900 K) at 73 to 85 K/ps, with its pressure corrected to DFT's, to 45% of their starting temperature, and then to 300 K in a few ps. VASP, in r²SCAN+rVV10 without spin, then relaxed each glass's atoms and volume at 0 K. Springs kept the hot anions from pairing. So fast a quench leaves more disorder than a real glass has, and the composition may really crystallise or unmix.", "cell": "Number 6 of 6. One cell's values scatter about the glass's.", "atoms_in_the_cell": {"Hf": 3, "In": 36, "O": 60}, "structure": {"method": "A learned potential's quench, last relaxed in r²SCAN+rVV10 by our DFT code.", "cubic_cell_side_angstrom": 10.809, "positions_angstrom": {"Hf": [[6.07, 9.14, 7.84], [6.31, 1.75, 2.14], [9.92, 5.42, 10.76]], "In": [[6.17, 10.51, 10.68], [9.2, 1.94, 0.59], [8.7, 8.53, 5.68], [6.18, 10.56, 4.85], [2.99, 9.53, 9.21], [3.62, 1.86, 0.34], [2.14, 4.3, 9.42], [1.04, 3.3, 2.27], [4.47, 6.19, 8.4], [9.81, 9.06, 9.28], [9.43, 1.66, 4.45], [2.42, 6.14, 4.01], [1.73, 3.45, 6.2], [9.73, 3.72, 8.04], [7.84, 6.43, 8.11], [4.7, 8.28, 2.04], [4.23, 5.07, 1.14], [8.12, 9.73, 2.44], [6.97, 3.6, 6.31], [9.65, 4.94, 4.99], [7.07, 6.94, 0.28], [8.17, 0.83, 7.88], [0.89, 6.79, 7.53], [0.82, 1.04, 9.14], [10.01, 6.79, 2.69], [7.2, 4.69, 2.75], [4.38, 3.37, 4.38], [6.62, 3.52, 9.61], [4.26, 1.39, 7.69], [0.71, 9.17, 3.85], [0.79, 10.77, 6.33], [3.44, 0.17, 3.22], [0.86, 0.08, 1.37], [6.08, 6.91, 4.65], [2.09, 7.51, 0.44], [3.39, 8.82, 5.86]], "O": [[6.25, 7.48, 9.15], [10.0, 10.13, 4.98], [7.59, 9.92, 9.13], [2.59, 3.76, 0.77], [0.54, 1.89, 5.38], [8.4, 4.84, 9.49], [0.28, 5.46, 9.11], [3.62, 2.65, 6.16], [10.7, 4.74, 3.19], [4.85, 10.29, 6.45], [0.83, 2.89, 8.27], [4.92, 10.53, 9.04], [2.24, 0.36, 10.52], [10.3, 0.18, 10.62], [8.65, 6.69, 4.4], [10.38, 1.53, 2.44], [2.22, 10.34, 4.8], [2.65, 5.39, 7.57], [3.21, 6.65, 2.14], [4.08, 8.21, 7.84], [6.29, 2.08, 7.66], [8.58, 2.28, 9.36], [4.85, 0.32, 1.55], [5.11, 1.41, 3.97], [8.23, 3.53, 4.27], [8.52, 4.95, 6.8], [4.6, 9.32, 3.82], [2.32, 1.55, 2.18], [0.35, 4.97, 6.36], [6.05, 4.87, 7.98], [3.84, 8.62, 0.16], [8.5, 5.86, 1.51], [1.41, 8.53, 6.52], [7.22, 8.83, 4.12], [0.69, 7.17, 4.17], [9.99, 8.93, 2.3], [2.33, 0.25, 7.79], [5.99, 5.14, 0.09], [5.19, 3.55, 2.4], [6.6, 8.8, 1.14], [7.71, 3.08, 1.53], [7.69, 0.46, 1.08], [10.22, 10.73, 7.96], [3.97, 6.94, 5.11], [9.54, 7.71, 7.46], [5.76, 2.02, 0.01], [7.47, 10.15, 6.54], [10.6, 3.54, 0.4], [2.0, 9.38, 2.18], [8.82, 2.28, 6.51], [7.63, 0.75, 3.62], [3.28, 5.97, 10.17], [8.96, 7.35, 10.14], [1.14, 8.42, 9.49], [6.72, 7.59, 6.54], [0.45, 6.48, 1.02], [5.94, 4.73, 4.86], [2.45, 4.08, 4.05], [3.55, 2.71, 9.21], [5.92, 6.46, 2.57]]}}, "density": {"method": "The volume that VASP's r²SCAN+rVV10 gave after the learned potential's quench.", "known_error": "It was 4% from the measured density (root mean square) in 45 oxide glasses and dense films.", "g_per_cm3": 7.4}, "thermal_conductivity": {"method": "Calculated by the harmonic theory of Allen and Feldman, in r²SCAN+rVV10 without spin, by our plane-wave PAW DFT code. That relaxed the cell's atoms again at its volume, to 0.003 eV/Å, and found its force constants by perturbation theory, at 500 eV and Γ. They were interpolated to 4×4×4 wavevectors, with the long-ranged forces of the Born charges. A mode's diffusivity sums its couplings to the others by the heat flux, and we gave that sum's delta function a Gaussian's standard deviation of 1 meV, which is four spacings of the lower half of the modes. The modes have Bose–Einstein statistics, and the structure is frozen at every temperature. Anharmonicity, the long free paths of sound waves, any electrons' heat and a film's interfaces are left out.", "known_error": "It usually reads low, and it failed its check on films. For about 55 bulk oxide glasses at room temperature, it gave a median 0.8 of the measured value, and 0.65 to 1.1 for eight in ten. About a quarter of those were measured as diffusivities, which we multiplied by our own heat capacities. For 19 oxide and nitride films the median was 0.8 too, but that range was 0.5 to 1.6, and it predicted the changes between one laboratory's films no better than assuming none. In–Zn and In–Ga–Zn oxides read 0.45 to 0.75, and no oxide of Hf or Zr could be checked. Other temperatures are nearly unchecked, and the cold values can be much lower still, as Si₃N₄'s was at 100 K.", "at_300_k_w_per_m_k": 0.862, "along_x_y_and_z_at_300_k_w_per_m_k": [0.858, 0.829, 0.898], "by_temperature_w_per_m_k": {"100 K": 0.471, "150 K": 0.628, "200 K": 0.737, "250 K": 0.811, "300 K": 0.862, "400 K": 0.922, "500 K": 0.954, "600 K": 0.972}}, "dielectric_response": {"method": "Perturbation theory in r²SCAN+rVV10 by our DFT code, on a shifted 2×2×2 mesh, with the ions' part from the harmonic modes at Γ. One soft mode can dominate that part in a cell.", "known_error": "These weren't themselves checked against measurements. In 356 oxide cells both constants were a median 2% above those of a method in VASP, whose static constant erred by about 25% against measured oxides. That one was 1.6 to 1.8 times too high for five of nine films with much La or Zr, and only 0.4 to 0.6 of the four highest measured constants, those of Nb₂O₅, SrTa₂O₆, LaLuO₃ and a bismuth borate.", "electronic_dielectric_constant": 4.67, "static_dielectric_constant": 19.6, "mean_born_charges_e": {"Hf": 4.86, "In": 3.33, "O": -2.24}}, "run_times": ["r²SCAN+rVV10 relaxation, perturbation theory with a field and Allen–Feldman sums in our DFT code (99 atoms): 640 s on 16 vCPUs (AMD EPYC)."]}